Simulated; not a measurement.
{"formula": "AlOF", "space_group": "P2_1/c", "property": "orbital make-up of the electronic states", "method": {"name": "r²SCAN, with Löwdin's projections of the states", "program": "our DFT code", "known_error": "In our tests on 61 crystals, our DFT code and VASP agreed within 0.05 eV on a centre and 1 point on a share nine times in ten, but another choice of orbitals often changes a share by 10 to 60% of itself, and typically moves a centre by 0.1 eV, or by 0.3 for an early metal's d and 0.7 for a metal's p."}, "notes": ["Our DFT code projects the states on free atoms' orbitals, made orthogonal by Löwdin's method, and our own script averages over energy, so counts and shares are approximate.", "A shell's centre is the mean energy of the middle 80% of its filled states, over all its element's atoms, and its marks are the means around their 10% and 90% points. Its count includes its share of the bonds, so a formally empty shell has one too.", "What a shell has below the lowest energy that is counted, as in the 2s bands of N, O and F, is left out, so its count can be short.", "Energies are from the valence-band top, and states are counted down to −12 eV. A shell may have gaps between its marks, so its centre is a mean and needn't be a level. Weight in a distant band can pull a mark far out, and the centre too.", "The shares of the highest filled and the lowest empty state are means over any states that are degenerate with them. Those within 0.3 eV can differ, since a flatter band nearby can outweigh that state.", "The remaining notes are on the crystal's structure and ground state.", "The gap in r²SCAN is typically 20 to 30% too narrow, by our tests."], "caution": "Some of these results are doubtful; see the notes after them.", "structure": {"cell": {"a": 4.751, "b": 4.591, "c": 5.987, "beta": 103.58}, "sites": [["Al", "4e", 0.2065, 0.1022, 0.1821], ["O", "4e", 0.0868, 0.1764, 0.8817], ["F", "4e", 0.4634, 0.666, 0.8085]], "relaxed_in": "r²SCAN", "starting_structure": "a calculated one from the Alexandria database"}, "values": {"filled_shells": {"Al 3p": {"electrons_per_atom": 0.6, "centre_eV": -3.82, "lower_mark_eV": -6.0, "upper_mark_eV": -1.4}, "O 2p": {"electrons_per_atom": 5.2, "centre_eV": -2.08, "lower_mark_eV": -4.9, "upper_mark_eV": -0.3}, "F 2p": {"electrons_per_atom": 5.7, "centre_eV": -4.17, "lower_mark_eV": -6.5, "upper_mark_eV": -2.2}}, "shares_within_0.3_eV_of_the_valence_band_top_percent": {"O 2p": 94, "F 2p": 4, "Al 3p": 1, "the rest": 1}, "shares_within_0.3_eV_of_the_conduction_band_bottom_percent": {"Al 3p": 7, "O 2p": 1, "F 2p": 1, "the rest": 91}, "shares_of_the_highest_filled_state_percent": {"O 2p": 94, "F 2p": 3, "Al 3p": 1, "the rest": 1}, "shares_of_the_lowest_empty_state_percent": {"Al 3p": 1, "the rest": 99}}, "ground_state": {"method": "r²SCAN", "program": "our DFT code", "energy_above_hull_meV_per_atom": 59, "magnetic_order": "none"}, "notes_on_the_results": {"notes": ["The rest of the states lies in shells that aren't named, such as most elements' outer s, or in no orbital, as between the atoms. At the conduction-band bottom it is so large that the named shells are a poor description.", "The remaining notes are on the crystal's structure and ground state.", "Another structure of this formula, one from the Materials Project in space group Pnma, lies 25 meV per atom below the crystal."]}, "run_times": {"this_property": ["Our DFT code, r²SCAN single point with density of states (12 atoms, 180 k-points, 1,440-point k-mesh for the density of states): 15 s on 16 vCPUs (AMD EPYC)."]}}